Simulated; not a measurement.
{"formula": "Tl5NpS5", "space_group": "P-1", "property": "magnetic ordering temperature, exchange couplings and magnons", "method": {"name": "r²SCAN+rVV10 fit to collinear orders' energies, with a classical Monte Carlo", "program": "The DFT code and UppASD 6.0.2", "known_error": "Our tests had too few crystals with such spins to give its error."}, "notes": ["The couplings are from the energies of collinear orders, with the relaxed crystal held. 15 runs were made, in cells of up to 44 atoms. The k-meshes have 16 to 36 points.", "The Curie–Weiss temperature is much rougher than an ordering temperature, and can have the wrong sign where couplings compete.", "With the same couplings, quantum spins S would have mean-field and Curie–Weiss temperatures (S + 1)/S times as large as these classical ones.", "The remaining notes are on the crystal's structure and ground state.", "A partly filled 5f shell has several states in r²SCAN, and a calculation can end in one that is up to 0.1 eV per atom above the lowest, with another gap and another ranking of the magnetic orders. An order of the 5f electrons can distort a crystal far more here than it really does: in our tests it strained a cubic one by 3.5%.", "The ground state's moments on neptunium are the spins alone, without the orbital moments that spin–orbit coupling brings. The real moments on neptunium, and their order, may be quite different, or they may vanish.", "r²SCAN puts the filled 5f levels of neptunium too high and the empty ones too low, so the real gap may be much wider than r²SCAN's.", "r²SCAN+rVV10 can choose the wrong magnetic order, or give one to a crystal that really has none."], "caution": "Some of these results are doubtful; see the notes after them.", "structure": {"cell": {"a": 5.851, "b": 7.222, "c": 8.737, "alpha": 66.59, "beta": 85.02, "gamma": 66.45}, "sites": [["Tl", "1a", 0, 0, 0], ["Tl", "2i", 0.3412, 0.2837, 0.7084], ["Tl", "2i", 0.3435, 0.397, 0.1894], ["Np", "1b", 0, 0, 0.5], ["S", "1f", 0.5, 0, 0.5], ["S", "2i", 0.0854, 0.7239, 0.7974], ["S", "2i", 0.1705, 0.6799, 0.3976]], "relaxed_in": "r²SCAN+rVV10", "starting_structure": "a calculated one from the Alexandria database"}, "values": {"neel_temperature_K": null}, "ground_state": {"method": "r²SCAN+rVV10", "program": "dft", "energy_above_hull_meV_per_atom": 110, "magnetic_order": "antiferromagnetic"}, "notes_on_the_results": {"notes": ["The fit is too poor for any of the figures below to be given as a value. Such a misfit comes from couplings of more than two spins, from orbitals that are filled differently in different orders, or from longer couplings than could be fitted.", "They are fitted to E = −Σ J e·e over pairs of unit vectors, so a positive J favours parallel spins. There are 6 couplings, out to 9.4 Å, which take in those of longer bonds. Of the couplings, 3 are too small to tell from none, and taken as none. The fit misses the energies by 1.5 meV per spin, where those energies span 15 meV per spin. The spins are Np 2.0 μB, by the orders' net moments. Spin–orbit coupling is left out, and the functional describes the f moments of Np badly, so what follows may be far from the truth.", "The chief couplings in meV, each with the first atom's number of such neighbours and how their spins lie: Np–Np −1.62 (2 at 5.85 Å, opposed), −3.46 (2 at 8.74 Å, opposed), −2.30 (2 at 9.37 Å, opposed).", "All of one atom's couplings add up to: Np +14.8 meV. In such a sum each counts as positive where it favours this order. In the model, parallel spins lie 15 meV per spin above this order, with the structure held.", "In the model this order is stable against every small turn, so no spiral, canting or other order lies lower.", "In a classical Monte Carlo (UppASD) it orders at 40 K, against 57 K in mean field. The order's stiffness depends on distant couplings, which stand in for all longer ones, so the Monte Carlo's figure is rough. The Curie–Weiss temperature is −57 K for these classical spins.", "Magnons, by UppASD's linear spin-wave theory without anisotropy: their band is 15 meV wide, and long waves travel at 16 km/s in the fastest direction and 4.9 in the slowest. But the long waves depend too much on distant couplings for that to be given as a value.", "The remaining notes are on the crystal's structure and ground state.", "The crystal's relaxation began in space group C2/m with 11 atoms in the primitive cell, and didn't keep that symmetry."]}, "run_times": {"this_property": ["r²SCAN+rVV10 single point, 14 runs (spin-polarised): from 85 s (22 atoms, 36 k-points) to 33 min (44 atoms, 24 k-points) on 16 vCPUs, summing to 2.3 h.", "r²SCAN+rVV10 single point (44 atoms, 16 k-points, spin-polarised): 7.8 min on 32 vCPUs (AMD EPYC).", "UppASD, classical Heisenberg Monte Carlo temperature scan with the model's ground state and spin waves (2 spins and 6 couplings per cell, supercells of some thousands of spins): 16 s on 16 vCPUs (AMD EPYC).", "Together these used 41 vCPU-hours."]}}